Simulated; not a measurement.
{"formula": "Ba5In4Te4S7", "space_group": "Imm2", "property": "the band gap in LAK, TASK, mTASK or HLE17, semilocal stand-ins for a hybrid", "method": {"name": "a meta-GGA made for gaps, starting from the crystal as relaxed in r²SCAN+rVV10", "program": "VASP 6.6.1", "settings": {"functional": "TASK"}, "run_in": "TASK", "in_general": "Each meta-GGA is self-consistent on the ground state's structure and magnetic order, without spin–orbit coupling. Against measured gaps, our mean signed errors for s–p semiconductors and for insulators over 4.5 eV were: TASK +0.1 and −0.5 eV, mTASK +0.4 and +0.5, LAK −0.2 and −2.4, HLE17 −0.3 and −1.7, and r²SCAN −0.6 and −2.5. All were low for oxides with empty d shells, and TASK averaged −0.7 in oxides and fluorides. VASP gives the levels, and our own scripts find the band edges. Any check in GPAW calls Libxc through a wrapper of our own for LAK and HLE17, and makes some of its PAW files afresh."}, "values": {"band_gap_in_TASK_in_eV": 2.33, "excess_of_the_least_direct_gap_over_the_band_gap_in_TASK_in_eV": 0}, "structure": {"cell": {"a": 4.391, "b": 39.104, "c": 7.361}, "sites": [["Ba", "2a", 0, 0, 0], ["Ba", "4d", 0, 0.1134, 0.1506], ["Ba", "4d", 0, 0.1846, 0.6505], ["In", "4d", 0, 0.302, 0.6298], ["In", "4d", 0, 0.4458, 0.0092], ["Te", "4d", 0, 0.0893, 0.6524], ["Te", "4d", 0, 0.2407, 0.0633], ["S", "2b", 0, 0.5, 0.1831], ["S", "4d", 0, 0.3418, 0.8835], ["S", "4d", 0, 0.3474, 0.3977], ["S", "4d", 0, 0.4476, 0.6744]], "relaxed_in": "r²SCAN+rVV10", "starting_structure": "a measured one from the Crystallography Open Database"}, "notes_on_the_results": {"notes": ["Band gap in TASK, by VASP, on the structure that r²SCAN+rVV10 gave: 2.33 eV, direct, at Γ.", "Band gap in r²SCAN+rVV10 itself, by our DFT code in the ground state: 1.66 eV, direct, at Γ."]}, "run_times": {"this_calculation": ["VASP, TASK ground state and band-edge search (20 atoms, 36 k-points): 23 min on 16 vCPUs (AMD EPYC)."]}}